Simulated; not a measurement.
{"formula": "MgNb3Ir4", "space_group": "P4/mmm", "property": "Mössbauer parameters", "of": {"nucleus": "193Ir"}, "method": {"name": "r²SCAN", "program": "dft", "known_error": "These runs use's own PAW data, which differ from the ground state's."}, "notes": ["Spin–orbit coupling is left out, which can move the gradients at and beside Ir. In our tests it moved some heavy elements' by next to nothing, and Bi's in Bi₂Se₃ by over half."], "structure": {"cell": {"a": 2.915, "c": 14.755}, "sites": [["Mg", "1a", 0, 0, 0], ["Nb", "1b", 0, 0, 0.5], ["Nb", "2g", 0, 0, 0.2415], ["Ir", "2h", 0.5, 0.5, 0.122], ["Ir", "2h", 0.5, 0.5, 0.3716]], "relaxed_in": "r²SCAN", "starting_structure": "a calculated one from the Alexandria database"}, "values": {"sites": {"Ir1": {"isomer_shift_mm_per_s": 0.91, "quadrupole_splitting_mm_per_s": 2.78, "Vzz_1e21_V_per_m2": 18.0, "asymmetry": 0, "Vzz_axis": "along c"}, "Ir2": {"isomer_shift_mm_per_s": 1.06, "quadrupole_splitting_mm_per_s": 0.56, "Vzz_1e21_V_per_m2": 3.65, "asymmetry": 0, "Vzz_axis": "along c"}}, "mean_isomer_shift_mm_per_s": 0.98}, "ground_state": {"method": "r²SCAN", "program": "dft", "energy_above_hull_meV_per_atom": 37, "magnetic_order": "none"}, "notes_on_the_results": {"notes": ["The parameters are for atoms at rest. Velocities are for the γ ray of 73 keV. The splitting has the sign of eQVzz, for the ground level's tabulated quadrupole moment Q of +751 mb (Stone, IAEA, INDC(NDS)-0833, 2021). A site's number counts its element's sites in the structure's order.", "By Löwdin's projections in the DFT code, Ir1's d orbitals hold 8.17 electrons, and dxy + dx²−y² − (dxz + dyz)/2 − dz² is −0.07, with z along the axis of Vzz; Ir2's d orbitals hold 7.92 electrons, and dxy + dx²−y² − (dxz + dyz)/2 − dz² is −0.04, with z along the axis of Vzz. These counts move charge from anions to cations, so they compare only between sites with like neighbours, and to about 0.03 electron. A positive imbalance makes Vzz more positive, but uneven p orbitals, which aren't counted, often outweigh it.", "The isomer shift is against Ir metal, from the density at the nucleus by a straight line that is fitted to the measured shifts of 7 sites. So few sites make the known error itself unsure, and five of them are complex ions, which we calculated in salts of our own choice."]}, "run_times": {"this_property": ["r²SCAN single point with electric field gradients (8 atoms, 3,136 k-points): 52 s on 4 vCPUs (Intel Xeon).", "r²SCAN single point with electric field gradients on a coarser k-mesh as a check (8 atoms, 1,452 k-points): 66 s on 4 vCPUs (Intel Xeon).", "r²SCAN single point (8 atoms, 676 k-points): 21 s on 4 vCPUs (AMD EPYC).", "Together these used 9.3 vCPU-minutes."]}}